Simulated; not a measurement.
{"property": "binding of a point defect to a dislocation", "host": "SiC", "host_structure": "4H", "dislocation": "basal 90° Shockley partial", "burgers_vector": "1/3⟨1-100⟩, 1.78 Å long", "line": "⟨11-20⟩", "glide_plane": "(0001)", "core": "C core", "form": "glide set, with the double-period reconstruction", "defect": "interstitial Si", "series": ["Interstitials at the basal 90° Shockley partial (C core; double period) in 4H-SiC, by defect", "Interstitial Si at the dislocations of 4H-SiC, by dislocation"], "definition": "The defect's energy in the perfect crystal less that at its best place found at the core, each over the same cell without it, so that a positive value means attraction. The defect is defined by the atoms added and removed, and may take any shape. The main value has the Fermi level at the middle of each method's own gap, and on each side the charge that HSE06 makes stable there, among those found. The cores' own bands keep their filling.", "cell": "A periodic cell of 896 atoms, 12.3 Å long along the line, has two straight dislocations of opposite sign, joined by a ribbon of single Shockley stacking fault. Each lies 19 Å from the nearest other, and the cell was strained to cancel its mean stress, except along the line. The two cores are chemically unlike. One dislocation takes the defect.", "method": "Plane-wave PAW DFT in our DFT code, at 0 K, with no vibrations or spin–orbit coupling. Every run has a cutoff of 330 eV (the middle of its fade, and below the program's default for many elements) and Gaussian smearing of 0.01 eV. r²SCAN relaxed the structures, at its own lattice. The values in HSE06 and a dielectric-dependent r²SCAN hybrid (15.1% exact exchange, which is 1/ε∞ in r²SCAN) are single points on those. Each supercell's energy follows our DFT code's search for lower electronic states, magnetic ones included. The reference is a perfect supercell of 896 atoms with the same length along the line. Forces are under 0.02 eV/Å, at the k-point (¼, ¼, ¼). Charged cells have Kumagai and Oba's correction, with r²SCAN's static permittivity (a mean of 10.0), and the two cells are aligned by the potential at the atoms farthest from the cores. A charge counts only where our own test finds its carriers bound to the defect, and not spread through the cell or along a core. A carrier that only a hybrid's own relaxation would trap is missed.", "search": "At the core the learned potential PET-MAD made 96 relaxations, from unlike hollows and other places and from random leaps. At each charge of the main search another learned potential relaxed 76 starts. In 264 more in all, the interstitial had changed places with a near atom. DFT relaxed 25 structures: the lowest of those, and at other charges its own lowest and some with a bond opened. The perfect crystal was searched likewise, with 28 in DFT.", "known_errors": "This kind of calculation missed its small check against measurements. In Si, r²SCAN binds neutral O 44% and neutral B 90% more strongly than measured, and neutral Au 53% more weakly, though measurements average over sites. A weaker check of sites, mostly against images of nitride alloys, passed with 9 of 10: in eight cases in GaN, AlN and diamond (four from one experiment) r²SCAN puts the solute on the observed side of the core, as its size alone would, and in GaN it picks the dislocation that gathers more Al, but not the one that gathers more Mg. Binding energies in other hosts, and the charge levels, are unchecked. In 15 repeats, a cell with 1.8 times the atoms changed r²SCAN's binding by 0.025 eV (3%) on average, and by up to 0.08 eV (20%) for a charged dopant in GaAs. In 5, a longer line changed it by 0.016 eV (1%) on average. In 29 random cases, two searches from different seeds, one twice as wide and neither with exchanges of atoms, gave main values within 0.05 eV in 25. For a vacancy and an interstitial in SiC they differed by 0.6 and 0.7 eV (19 and 66%). In 6 cases the energy at some charge differed by over 0.1 eV, so the other charges and the levels are less sure. On 67 bindings in 14 semiconductors, r²SCAN in VASP differed by 0.024 eV (2%) on average, and at most by 0.18 eV (43%), for Cu in InP. That leaves out five in which VASP ended in another spin state, and those in which it gave no value. In 58 tests of r²SCAN, PBEsol and RPBE on small cells, these settings gave forces within 0.5% of those at 600 eV with the default cores.", "charge": {"at_the_core": 1, "in_the_perfect_crystal": 2}, "binding_energy_eV": {"r²SCAN": 5.55, "HSE06": 5.33, "dielectric-dependent r²SCAN hybrid": 5.6}, "agreement": "All find attraction. They span 0.27 eV, or 5% of their mean size.", "by_charge": {"+3": {"r²SCAN at the core": "not calculated", "r²SCAN in the perfect crystal": "a central Si with 3 C at 1.83–1.84 Å, 1.0 μB"}, "+2": {"r²SCAN at the core": "a central Si with 4 C at 1.81–1.93 Å, 0.0 μB", "r²SCAN in the perfect crystal": "a central Si with 3 C + 3 Si at 1.86–2.31 Å, 0.0 μB", "binding_eV": {"r²SCAN": 4.89, "HSE06": 4.75}}, "+1": {"r²SCAN at the core": "a central Si with 4 C at 1.81–1.94 Å, 1.0 μB", "r²SCAN in the perfect crystal": "a central C with 1 C + 3 Si at 1.44–1.92 Å, 1.0 μB", "binding_eV": {"r²SCAN": 6.35}}, "0": {"r²SCAN at the core": "a central Si with 4 C at 1.80–1.94 Å, 0.0 μB", "r²SCAN in the perfect crystal": "a central C with 1 C + 3 Si at 1.48–1.85 Å, 0.0 μB", "binding_eV": {"r²SCAN": 6.59, "HSE06": 6.41}}, "−1": {"r²SCAN at the core": "2 Si + 1 C at 0.76–1.60 Å from the defect's middle, 1.0 μB", "r²SCAN in the perfect crystal": "2 Si + 1 C at 0.85–2.08 Å from the defect's middle, 1.0 μB, and metastable, as freeing carriers to a band gains 0.45 eV"}, "−2": {"r²SCAN at the core": "2 Si + 1 C at 0.77–1.76 Å from the defect's middle, 0.0 μB", "r²SCAN in the perfect crystal": "2 Si + 1 C at 0.97–2.09 Å from the defect's middle, 0.0 μB, and metastable, as freeing carriers to a band gains 0.31 eV"}}, "charge_levels": {"about": "Transitions between the charges that count, in eV above the perfect crystal's valence edge, so with no shallow, hydrogen-like ones. HSE06 has only the charges that r²SCAN makes stable in or near its gap, at the core or in the crystal. The core's are given only within the window in which the clean core stays neutral, as judged by the clean array's bands and by opening a bond to trap two carriers.", "r²SCAN": {"crystal's_gap": 2.61, "in_the_perfect_crystal": {"+3/+2": 0.53, "+2/0": 1.8}, "window": [0.48, 2.4], "at_the_core": {"+2/+1": 0.65, "+1/0": 1.26, "0/−1": 1.83, "−1/−2": 2.2}, "binding_eV_with_the_Fermi_level_at_the_window's_ends": [4.83, 7.36]}, "HSE06": {"crystal's_gap": 3.14, "in_the_perfect_crystal": {"+3/+2": 0.87, "+2/0": 2.17}, "window": [0.49, 2.91], "at_the_core": {"+2/+1": 0.99, "+1/0": 1.68, "0/−1": 2.22, "−1/−2": 2.56}, "binding_eV_with_the_Fermi_level_at_the_window's_ends": [4.37, 7.44]}}, "by_place": {"about": "r²SCAN's binding at each unlike place that it relaxed, with the charge 0 there and in the perfect crystal.", "columns": ["x from the core's middle (Å)", "y", "the clean site's volume (% over the crystal's)", "nearest atoms", "binding (eV)"], "rows": [[0.3, 0.4, -1.0, "a central Si with 4 C at 1.80–1.94 Å", 6.59], [0.0, 0.5, -0.2, "2 Si + 1 C at 0.78–1.54 Å from the defect's middle", 6.34], [-0.9, 0.5, 1.3, "a central Si with 4 C + 1 Si at 1.73–2.12 Å", 6.33], [-0.8, -0.3, -2.1, "a central Si with 3 C + 1 Si at 1.73–2.12 Å", 5.46], [-0.6, -0.4, -2.1, "3 Si + 2 C at 0.53–2.11 Å from the defect's middle", 5.18]]}, "structures_in_r²SCAN": {"about": "Of the main states. Atoms are given in Å from the middle of the defect, with z along the line, and at the core y normal to (0001). The crystal's nearest neighbours are 1.89 Å apart. An interstitial's clean site is the six nearest atoms of the clean cell.", "clean_core": {"period_ang": 6.16, "in_6.16_ang_of_line": {"rings_of_3_4_5_or_7_atoms": {"5": 4, "7": 8}, "atoms_without_their_four_usual_neighbours": {"C bonded to 1 C and 3 Si": 4}}, "shortest_and_longest_bonds_ang": {"Si–C": [1.82, 2.0], "C–C": [1.68, 1.69]}, "least_and_greatest_bond_angle_deg": [92, 136]}, "at_the_core": {"ang_from_the_core's_middle": 0.6, "side": "away from the extra half-plane (stretched)", "clean_site's_Voronoi_volume_percent_over_the_crystal's": -1.0, "electron's_potential_energy_at_the_clean_site_over_the_far_atoms'_eV": -0.4, "nearest_atoms": "a central Si with 4 C at 1.81–1.94 Å", "host_atoms_that_moved_over_0.3_bonds": 5, "moment_added_to_the_cell_muB": 1.0, "charge_correction_eV": 0.06, "atoms": ["Si 0.25 0.19 -0.08", "C -0.59 -0.59 1.32", "C -0.85 -0.61 -1.34", "C 2.00 -0.41 -0.01", "C -0.24 2.07 -0.04", "Si -2.16 -0.52 0.14", "Si -0.41 -2.44 1.49", "Si -0.01 0.19 2.89", "Si -0.41 -2.49 -1.52", "C -1.26 -0.33 -2.65", "Si 2.16 -2.30 0.01", "Si 2.73 0.26 1.56", "Si 2.76 0.26 -1.55", "Si 1.55 2.78 0.00", "Si -1.24 2.66 -1.57", "Si -1.24 2.69 1.52"]}, "in_the_perfect_crystal": {"nearest_atoms": "a central Si with 3 C + 3 Si at 1.86–2.31 Å", "host_atoms_that_moved_over_0.3_bonds": 1, "moment_added_to_the_cell_muB": 0.0, "charge_correction_eV": 0.28, "atoms": ["Si 0.00 0.00 0.00", "C 1.76 0.60 0.00", "C -0.88 0.60 1.52", "C -0.88 0.60 -1.52", "Si -0.89 -1.46 -1.55", "Si -0.89 -1.46 1.55", "Si 1.79 -1.46 0.00", "Si 0.98 1.33 1.69", "Si 0.98 1.33 -1.69", "Si -1.95 1.33 0.00", "C 0.92 -2.02 -1.59", "C 0.92 -2.02 1.59", "C -1.84 -2.02 0.00"]}}, "run_times": ["r²SCAN relaxation of the host alone in the dipole's cell, with a search for lower electronic states, in our DFT code (896 atoms): 516 s on 32 vCPUs (AMD EPYC).", "a search of a defect's sites and shapes, with the learned potential PET-MAD, 2 runs (896 atoms): 543 to 737 s each on 16 vCPUs (AMD EPYC).", "r²SCAN relaxation of the defect in the dipole's cell, with a search for lower electronic states, in our DFT code, 25 runs (897 atoms): 557 to 3,499 s each on 32 vCPUs (AMD EPYC, Intel Xeon).", "relaxations with a learned potential, and not DFT, 20 runs (897 atoms): 16 to 54 s each on one shared H100.", "HSE06 single point of the defect in the dipole's cell, with a search for lower electronic states, in our DFT code, 3 runs (897 atoms): 60 to 78 s each on one H200.", "HSE06 single point of the host alone in the dipole's cell, with a search for lower electronic states, in our DFT code (896 atoms): 58 s on one H200.", "HSE06 single point of the defect in the dipole's cell, with a search for lower electronic states, in our DFT code, 2 runs (897 atoms): 63 to 73 s each on one H100.", "r²SCAN relaxation of carriers that the clean core traps, in the dipole's cell, with a search for lower electronic states, in our DFT code, 2 runs (896 atoms): 707 to 1,144 s each on 32 vCPUs (AMD EPYC).", "HSE06 single point of carriers that the clean core traps, in the dipole's cell, with a search for lower electronic states, in our DFT code (896 atoms): 91 s on one H200.", "dielectric-dependent r²SCAN hybrid single point of the defect in the dipole's cell, with a search for lower electronic states, in our DFT code (897 atoms): 87 s on one H200.", "dielectric-dependent r²SCAN hybrid single point of the host alone in the dipole's cell, with a search for lower electronic states, in our DFT code (896 atoms): 86 s on one H100.", "r²SCAN relaxation of the host alone in the perfect supercell, with a search for lower electronic states, in our DFT code (896 atoms): 455 s on 32 vCPUs (AMD EPYC).", "r²SCAN relaxation of the defect in the perfect supercell, with a search for lower electronic states, in our DFT code, 28 runs (897 atoms): 527 to 1,966 s each on 32 vCPUs (AMD EPYC, Intel Xeon).", "HSE06 single point of the defect in the perfect supercell, with a search for lower electronic states, in our DFT code, 3 runs (897 atoms): 60 to 68 s each on one H100.", "HSE06 single point of the host alone in the perfect supercell, with a search for lower electronic states, in our DFT code (896 atoms): 61 s on one H200.", "HSE06 single point of the defect in the perfect supercell, with a search for lower electronic states, in our DFT code (897 atoms): 58 s on one H200.", "dielectric-dependent r²SCAN hybrid single point of the defect in the perfect supercell, with a search for lower electronic states, in our DFT code (897 atoms): 89 s on one H100.", "dielectric-dependent r²SCAN hybrid single point of the host alone in the perfect supercell, with a search for lower electronic states, in our DFT code (896 atoms): 88 s on one H100."]}